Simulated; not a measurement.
{"formula": "CaGa2O4", "space_group": "Pnma", "property": "surface energy and band edges", "of": {"face": "(0 0 1)", "termination": "O, with O at 0.53 Å and 2 Ga at 0.91 Å beneath it as cut"}, "method": {"name": "r²SCAN on a slab, with HSE06 for the band edges that are marked so", "program": "dft", "known_error": "In our tests on ten faces, ionisation energies were on average 0.4 eV off in HSE06 and 0.8 in r²SCAN, and up to 1.1 and 1.7 too low (MgO), and seven faces' affinities 0.3 and 0.4 eV off on average, and up to 0.9 and 1.2; the surface energy is untested."}, "notes": ["The band edges are the crystal's own, and leave out the face's states in the gap.", "The cut breaks 22.1 Ga–O (1.95 to 2.03 Å) bonds per nm², for the two new faces together.", "The slab is bare and stoichiometric. A learned potential (PET-OMat) chose its cut and starting positions, from which r²SCAN relaxed it, with its middle held. A reconstruction may have been missed.", "The remaining notes are on the crystal's structure and ground state.", "A real form can lie above another if it is made at high pressure or temperature. DFT can also misrank two forms, as r²SCAN puts rutile above anatase, and hcp Co above bcc.", "The gap in r²SCAN is typically 20 to 30% too narrow, by our tests."], "caution": "Some of these results are doubtful; see the notes after them.", "values": {"surface_energy_J_per_m2": 1.32, "ionisation_energy_eV": 5.58, "electron_affinity_eV": 1.52, "ionisation_energy_hse06_eV": 6.28, "electron_affinity_hse06_eV": 1.2, "gap_at_face_eV": 2.6, "filled_surface_states_above_valence_top_eV": 0.61, "empty_surface_states_below_conduction_bottom_eV": 0.86, "tensile_surface_stress_averaged_over_directions_N_per_m": 2.8, "outer_atoms_move_out_from_slab_middle_A": {"O": 0.03}}, "structure": {"cell": {"a": 9.115, "b": 2.984, "c": 10.565}, "sites": [["Ca", "4c", 0.2426, 0.25, 0.1547], ["Ga", "4c", 0.0645, 0.25, 0.3885], ["Ga", "4c", 0.0821, 0.25, 0.8959], ["O", "4c", 0.0818, 0.25, 0.5721], ["O", "4c", 0.2958, 0.25, 0.8394], ["O", "4c", 0.3824, 0.25, 0.5222], ["O", "4c", 0.4732, 0.25, 0.2836]], "relaxed_in": "r²SCAN", "starting_structure": "a calculated one from the Materials Project", "slab": {"atoms": 112, "thickness_A": 21.1, "surface_cell": {"a": 5.97, "b": 9.12, "gamma": 90.0}}}, "ground_state": {"method": "r²SCAN", "program": "dft", "energy_above_hull_meV_per_atom": 8, "magnetic_order": "none"}, "notes_on_the_results": {"notes": ["Relaxing doubles the face's cell.", "It moves Ca atoms by up to 1.9 Å, so the values are of a face that has rearranged, and may no longer end as it was cut.", "The remaining notes are on the crystal's structure and ground state.", "The crystal lies 8 meV per atom above another structure of this formula, a measured one (COD 2002270) in space group Pna2_1."]}, "run_times": {"this_property": ["The learned potential PET-OMat, first guess at the structure, which DFT may not use (28 atoms): 13 s on 4 vCPUs (Intel Xeon).", "The learned potential PET-OMat, screening and relaxations of candidate slabs, 3 runs (at most 128 atoms): from 1.9 min (1 face) to 8.1 min (13 faces) on 16 vCPUs, summing to 13 min.", "r²SCAN relaxation in a fixed cell (56 atoms, 6 k-points, cell with vacuum, 5 steps): 41 s on 4 vCPUs (AMD EPYC 9R45).", "r²SCAN single point, 4 runs: from 13 s (28 atoms, 56 k-points) to 66 s (56 atoms, 12 k-points, cell with vacuum) on 4 vCPUs, summing to 2.0 min.", "r²SCAN relaxation in a fixed cell, 5 runs (cell with vacuum): from 28 s (56 atoms, 12 k-points, 5 steps) to 62 s (84 atoms, 12 k-points, 6 steps) on 16 vCPUs (AMD EPYC), summing to 3.9 min.", "r²SCAN single point, 6 runs (cell with vacuum): from 16 s (56 atoms, 6 k-points) to 52 s (112 atoms, 12 k-points) on 16 vCPUs (AMD EPYC), summing to 3.1 min.", "r²SCAN single point, 2 runs (56 atoms, cell with vacuum): 28 s (5 k-points) and 50 s (10 k-points) on 4 vCPUs (AMD EPYC).", "r²SCAN single point with band energies, 3 runs (cell with vacuum): from 95 s (84 atoms, 14 k-points, bands at 27 k-points) to 2.3 min (112 atoms, 12 k-points, bands at 22 k-points) on 16 vCPUs (AMD EPYC), summing to 5.7 min.", "r²SCAN single point with band energies (28 atoms, 24 k-points, bands at 1 k-point): 13 s on 4 vCPUs (Intel Xeon).", "HSE06 single point with band energies (28 atoms, 24 k-points, bands at 2 k-points): 31 s on 16 vCPUs (AMD EPYC).", "HSE06 single point, 3 runs (56 atoms, cell with vacuum): from 55 s (5 k-points) to 1.9 min (10 k-points) on 16 vCPUs (AMD EPYC), summing to 4.1 min.", "Together these used 8.3 vCPU-hours.", "These runs were for 3 cuts of its faces together."]}}